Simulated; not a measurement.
{"formula": "Rb2KInF6", "space_group": "I4/m", "property": "spin–orbit splittings at the band edges", "method": {"name": "r²SCAN with spin–orbit coupling", "program": "dft", "known_error": "In our tests on 11 semiconductors with no atom heavier than tellurium, r²SCAN's split-off energies were typically 5% under the measured ones (in Carrier and Wei, arXiv:cond-mat/0403409), while its gaps are usually too narrow, and its spin splittings have had only one test against measurement (Sakano et al., arXiv:1205.3005)."}, "notes": ["The bands, and so the gap, were made self-consistent with spin–orbit coupling, with no atom moved.", "The crystal has an inversion, which with time reversal keeps every level twofold, so no band's spins are split.", "Coordinates of k are in the reciprocal axes of the conventional cell.", "The remaining notes are on the crystal's structure and ground state.", "The gap of a halide in r²SCAN is typically 25 to 35% too narrow, by our tests."], "values": {"r²SCAN_gap_without_the_coupling_eV": 6.36, "r²SCAN_gap_with_the_coupling_eV": 6.36, "valence_top_at": "zone-boundary point k = (0.5, 0, 0.5)", "conduction_bottom_at": "Γ", "valence_spin_splitting_meV": 0, "valence_spin_splitting_coefficient_α_eV_Å": 0, "conduction_spin_splitting_meV": 0, "conduction_spin_splitting_coefficient_α_eV_Å": 0}, "structure": {"cell": {"a": 6.35, "c": 9.264}, "sites": [["Rb", "4d", 0, 0.5, 0.25], ["K", "2a", 0, 0, 0], ["In", "2b", 0, 0, 0.5], ["F", "4e", 0, 0, 0.2748], ["F", "8h", 0.2148, 0.3396, 0]], "relaxed_in": "r²SCAN", "starting_structure": "a measured one from the Crystallography Open Database"}, "ground_state": {"method": "r²SCAN", "program": "dft", "energy_above_hull_meV_per_atom": 0, "magnetic_order": "none"}, "notes_on_the_results": {"notes": ["Without the coupling, neither edge is a threefold level that lies clear of the other bands, so no split-off energy is given."]}, "run_times": {"this_property": ["r²SCAN+SOC single point with band energies (10 atoms, 4×4×4 k-mesh, with a search for the band edges over many further k-points): 11 s on 16 vCPUs (AMD EPYC)."]}}